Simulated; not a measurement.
{"formula": "U2NpO6", "space_group": "P-3m1", "property": "relaxed structure and formation energy", "method": {"name": "r²SCAN+U (U = 1 eV on uranium)", "program": "dft", "known_error": "On oxides and halides of Ce and uranium in our tests, it missed measured formation enthalpies by 0.04 eV per atom on average."}, "notes": ["A learned potential took the relaxation's first steps, and DFT finished it. No distortion of lower symmetry was looked for, except any that an order of spins or orbitals brings, so the crystal may be unstable against one.", "The values with spin–orbit coupling rest on a further run, with no atom moved and the spins started along c. All the others leave it out.", "The hull is built from a list of measured and predicted phases of these elements, in the same method. Most of those were relaxed by a learned potential and then loosely by DFT, which in a few left the potential's cell as it was.", "The energies of the metals with a U, and of O₂, F₂ and Cl₂, each have a shift that is fitted to measured formation enthalpies.", "A label such as O1 counts that element's sites, in the structure's order.", "Our list of phases has no other structure of this formula, so none was compared.", "A partly filled 5f shell has several states in r²SCAN, and a calculation can end in one that is up to 0.1 eV per atom above the lowest, with another gap and another ranking of the magnetic orders.", "The moments on uranium and neptunium are the spins alone, without the orbital moment, which opposes the spin and is usually as large or larger. The real moments on uranium and neptunium, and their order, may be quite different, or they may vanish.", "Uranium and neptunium have no stable isotopes, so this crystal is radioactive.", "The formation energy isn't corrected for spin–orbit coupling.", "r²SCAN+U can choose the wrong magnetic order, or give one to a crystal that really has none."], "caution": "Some of these results are doubtful; see the notes after them.", "structure": {"cell": {"a": 3.847, "c": 9.539}, "sites": [["U", "2d", "1/3", "2/3", 0.3317], ["Np", "1a", 0, 0, 0], ["O", "2c", 0, 0, 0.2482], ["O", "2d", "1/3", "2/3", 0.0822], ["O", "2d", "1/3", "2/3", 0.5847]], "relaxed_in": "r²SCAN+U (U = 1 eV on uranium)", "before_relaxation": {"source": "a calculated one from the Alexandria database", "space_group": "P-3m1", "cell": {"a": 3.831, "c": 9.366}, "sites": [["U", "2d", "1/3", "2/3", 0.3321], ["Np", "1a", 0, 0, 0], ["O", "2c", 0, 0, 0.2557], ["O", "2d", "1/3", "2/3", 0.0886], ["O", "2d", "1/3", "2/3", 0.5824]]}}, "values": {"formation_energy_eV_per_atom": -3.716, "energy_above_hull_meV_per_atom": 11, "band_gap_eV": 0.53, "gap_is_direct": true, "least_direct_gap_eV": 0.53, "density_g_per_cm3": 10.99, "volume_Å3_per_atom": 13.58, "magnetic_order": "ferromagnetic", "kind_of_order_is_decided_in_this_method": false, "net_moment_μB_per_formula_unit": 7.0, "band_gap_with_spin_orbit_eV": 0.6, "dimensions_of_bonding": 3, "is_polar": false, "nearest_neighbours_Å": {"Np–O": 2.36, "U–O": 2.36}, "neighbours": {"U": "8 O (6 at 2.36, 1 at 2.38 and 1 at 2.41 Å) [UO₈ cube]", "Np": "8 O (6 at 2.36 and 2 at 2.37 Å) [NpO₈ cube]", "O1": "3 U at 2.36 Å and 1 Np at 2.37 Å", "O2": "3 Np at 2.36 Å and 1 U at 2.38 Å", "O3": "4 U (3 at 2.36 and 1 at 2.41 Å)"}, "shortest_distances_of_other_pairs_Å": {"U–U": 3.85, "Np–Np": 3.85, "U–Np": 3.87}, "lowest_mixture_of_other_formulas": [{"formula": "U4Np3O14", "space_group": "P-1", "share_of_atoms": 0.778, "formation_energy_eV_per_atom": -3.736, "structure_is_by_analogy": true}, {"formula": "UO2", "space_group": "Cmce", "share_of_atoms": 0.222, "formation_energy_eV_per_atom": -3.696, "structure_is_from": "our own calculations"}], "energy_above_that_mixture_meV_per_atom": 11}, "notes_on_the_results": {"notes": ["Through its 8 O, U shares edges with 9 U and 3 Np. Through its 8 O, Np shares edges with 6 U and 6 Np.", "The formation energy is relative to uranium's fitted energy, α-Np and O₂'s fitted energy.", "The relaxed crystal is itself among the listed phases, one from Alexandria.", "The magnetic order is undecided, since the lowest states are too close to rank with confidence.", "The gap depends on the order: in r²SCAN+U and on the same k-points, another state, with opposed spins and no net moment, has a gap that is 0.17 eV wider.", "An order of the f orbitals strains the crystal by up to 1.1% and shifts atoms by up to 0.03 Å, which is averaged out in the structure that is given. Before that averaging, U has 8 O at 2.33 to 2.41 Å; Np has 8 O (2 at 2.34, 2 at 2.36 and 4 at 2.37 Å).", "Occupations of the f shells' natural orbitals, out of 1 for each spin, with U = 1 eV on uranium: U, majority 0.98, 0.97, 0.15, 0.08, 0.07, 0.06, 0.05 and minority 0.13, 0.05 × 3, 0.04 × 2, 0.03. These 5f orbitals are found without spin–orbit coupling, which would mix them, so the real states are combinations of them.", "The electrons with a U may settle in several states, and this is the lowest that a search found in this cell. The orbitals with a U have less symmetry than the starting structure, and the atoms were free to follow. An order of f orbitals can distort a crystal far more here than it really does.", "The band gap is direct, at L. Both edges of the gap belong to the majority spin. The conduction bands are as low at M, to within 0.01 eV. r²SCAN puts the filled 5f levels of neptunium too high and the empty ones too low, so the real gap may be much wider than r²SCAN's, as it was by 1.5 to 2 eV in our tests of three dioxides.", "Spin–orbit coupling changes the gap by at most a third, and on average narrows the direct gaps by under a third of the least one, so the bands are taken not to be inverted by it."]}, "run_times": {"relaxation_and_ground_state": ["The learned potential PET-OMat, first guess at the structure, which DFT may not use (9 atoms): 12 s on 4 vCPUs (Intel Xeon).", "r²SCAN+U single point, 16 runs (9 atoms): from 33 s (42 k-points, spin-polarised, light settings) to 6.5 min (72 k-points, spin-polarised) on 4 vCPUs (Intel Xeon), summing to 31 min.", "r²SCAN+U single point, 11 runs (spin-polarised): from 21 s (18 atoms, 96 k-points, light settings) to 3.1 min (36 atoms, 48 k-points, light settings) on 16 vCPUs, summing to 16 min.", "r²SCAN+U search for the lowest filling of the orbitals, 3 runs (9 atoms, spin-polarised, light settings): from 37 s (30 k-points) to 3.7 min (36 k-points) on 4 vCPUs (Intel Xeon), summing to 5.6 min.", "r²SCAN+U relaxation, 7 runs (spin-polarised): from 87 s (9 atoms, 144 k-points, 8 steps) to 18 min (9 atoms, 400 k-points, 12 steps) on 16 vCPUs, summing to 50 min.", "r²SCAN+U single point with band energies, 2 runs (9 atoms, 336 k-points, spin-polarised): 49 s (bands at 21 k-points) and 2.4 min (bands at 279 k-points) on 16 vCPUs.", "r²SCAN+U single point with band energies (9 atoms, 96 k-points, bands at 17 k-points, spin-polarised): 1.9 min on 4 vCPUs (Intel Xeon).", "r²SCAN+U+SOC single point with band energies, 2 runs (9 atoms, 96 k-points): 3.1 min (bands at 17 k-points) and 3.4 min (with a search for the band edges over many further k-points) on 16 vCPUs.", "Together these used 23 vCPU-hours."]}}